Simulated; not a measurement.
{"defect": "interstitial H", "place": "4.2 Å into the amorphous Al₂O₃ from interface 2, β-Ga₂O₃(-201) over amorphous Al₂O₃", "stack": "amorphous Al₂O₃ on β-Ga₂O₃(-201)", "series": ["interstitial H in a stack of amorphous Al₂O₃ on β-Ga₂O₃(-201), by its depth at interface 1, β-Ga₂O₃(-201) under amorphous Al₂O₃"], "model": "The clean cell has 270 atoms and is 10.6 × 10.6 Å in the plane. It repeats 14 Å of β-Ga₂O₃ and 11 Å of amorphous Al₂O₃, with no vacuum. The periodic stack has 14 Å of β-Ga₂O₃(-201), at its own lattice, and 11 Å of amorphous Al₂O₃, with two abrupt interfaces and no hydrogen. The glass was melted and quenched between the crystal's faces, with springs to keep the crystal whole, on the learned potential NEP89, and then annealed on the learned potential PET-MAD, while a restraint kept the layers from polarising along the normal. This one was chosen from 8 that r²SCAN relaxed, by their energies, gaps, built-in fields and odd coordinations. r²SCAN aged it by keeping whichever of 350 local disturbances lowered it, and relaxed its atoms and its period. It keeps a mean in-plane tension of 4 GPa, the interfaces' own included. It is one model of many possible local structures. The Al₂O₃ has partly ordered, following the crystal, with its O in five planes, so it is no true glass, though its band edges are taken as the glass's.", "method": "Plane-wave PAW DFT in our DFT code, with waves that fade out about a cutoff of 510 eV and end at 561, the one k-point (¼, ¼, ¼) and 0.01 eV of Gaussian smearing. The meta-GGA r²SCAN and the screened hybrid HSE06 each relaxed all the atoms, at a fixed lattice. The learned potential PET-MAD, which knows no charge, relaxed 70 starts near this site and proposed 32 forms. Rough neutral single points, and then the relaxed states' orbitals, suggested which charges could be stable with the Fermi level between about 0.5 and 5.8 eV on HSE06's scale below. No charge past ±4 was tried, nor past ±2 in a cell that differs from the clean one only by an O atom or an added H. r²SCAN relaxed the likeliest forms, and some that were built by rule, with the charge +2, +1, 0, −1 or −2. In each charge that it held, it also relaxed any new form among the lowest two that another learned potential found from those forms and 32 or more distortions. That search had two rounds, whose starts and forms are counted together, repeats included. The second had more and other distortions, and handed up to twice as many forms to r²SCAN. HSE06 relaxed the lowest of them and further starts, with the charge +1, 0 or −1. Each charge's lowest state was then solved again, in every functional, with a free spin and a search for lower electronic states. A charge counts only if it stays at the defect. Its periodic images are removed by this study's own solution of Komsa and Pasquarello's model, with a Gaussian charge and a fitted dipole between layers of calculated permittivity, lined up at the far atoms. As a check, HSE06 relaxed each state again in a cell of twice the area, without that search. A layer's band edges are calculated apart, in the same functional on a k-mesh, and lined up by the potential at its inner atoms. They are the bulk material's, and lack a thin layer's confinement, though a monolayer's are those of the lone sheet. A crystal's have r²SCAN's shift from spin–orbit coupling, which nothing else has, and a glass's lie in the tails of its bands. No energy has vibrations or temperature.", "known_errors": "Against 10 measured levels of dangling bonds at Si and SiC under SiO₂, HSE06 was 0.58 eV off on average (28% of the gap). That failed our check, as it did no better between like cases than predicting no change. On Si its +1/0 levels were on average 0.31 eV too low (28%), and its 0/−1 levels 0.13 eV too high (12%). On SiC those of a C adatom over a second-layer C, which may not be the measured centre, were 2.01 eV too high (62%). Against 46 measured levels of main-group defects in bulk crystals, placed in the middle of such stacks' channels, HSE06 gave a value for 43, and was 0.13 eV off on average (7% of the gap). That missed our marks, but beat predicting no change between like cases. Against 24 measured levels of transition metals placed likewise, HSE06 was 0.18 eV off on average (13% of the gap). That passed our check. Against 9 measured levels in insulators, which are less surely assigned, HSE06 gave a value for 7, and was 0.54 eV off on average (8% of the insulator's calculated gap), mostly too low. That missed our marks, but beat predicting no change between like cases. Against 36 measured valence offsets at insulators, HSE06 was 0.73 eV off on average (36% of their size), mostly too low. That missed our marks, but beat predicting no change between like cases. HSE06's isotropic hyperfine couplings were a median of 22% from 9 measured ones. That missed our marks, but beat predicting no change between like cases. This stack's HSE06 barrier for holes from β-Ga₂O₃ into amorphous Al₂O₃, as a mean over its interfaces, is 0.77 eV (14% of the latter layer's calculated gap) under the median of 3 laboratories' measurements, which span 0.8 eV. A 4×4 k-mesh moved r²SCAN's formation energies of seven defects by up to 0.03 eV (about 1%) in a stack on Si that is 12 Å wide, and a Si vacancy's by 0.18 eV (about 5%) in one of 11 Å. The search for forms had one round unless the method says two, and it can miss a lower one, above all in a glass. After one round, a harder search put some charge over 0.1 eV lower in r²SCAN in 18 of 70 random defects, by 0.55 eV on average (19% of those formation energies) and up to 1.3. After two, a third round did so in 8 of 50 others, by 0.47 eV on average (23% of those formation energies) and up to 1.0. A state with fewer than two unpaired electrons had our DFT code's light search for lower electronic states, and its standard one lowered none of 180 such states. In 139 defects, VASP's r²SCAN levels on the same structures differed by 0.02 eV on average (0.8% of the first layer's HSE06 gap).", "notes": ["The defect may have further levels in its own layer's wider gap, since a charge whose orbital lies in the bands of β-Ga₂O₃ can't be kept on it here.", "In charge −1 it lies 5.3 Å into the amorphous Al₂O₃ from interface 2, β-Ga₂O₃(-201) over amorphous Al₂O₃.", "In HSE06 the valence band of amorphous Al₂O₃ reaches into the gap of β-Ga₂O₃, to 0.71 eV, so a level or a Fermi level under that lies in that band.", "At a level outside the gap of β-Ga₂O₃, one of the two charges would in time give its carrier to those bands. It stays at the defect here, since this thin cell's gap is wider or its own atoms hold it."], "conventions": "Edges, levels and orbitals count from each functional's own valence edge of β-Ga₂O₃, where that layer comes nearest to the defect. A formation energy has the Fermi level there, and exchanges atoms with H₂ molecules. Atoms keep their numbers in the clean stack. The near atoms' places count from the defect's centre, with z across the layers. Each is at its periodic image nearest that, so a bond may cross the cell's edge. An IAO charge is an atom's charge in our DFT code's intrinsic atomic orbitals. A distortion includes any shift of whole layers against each other, which so small a cell can exaggerate.", "band_edges_eV": {"HSE06": {"β-Ga₂O₃": {"valence": 0.0, "conduction": 4.19}, "amorphous Al₂O₃": {"valence": 0.71, "conduction": 6.15}}, "HISS": {"β-Ga₂O₃": {"valence": 0.0, "conduction": 5.35}, "amorphous Al₂O₃": {"valence": 0.76, "conduction": 7.27}}, "TASK": {"β-Ga₂O₃": {"valence": 0.0, "conduction": 4.22}, "amorphous Al₂O₃": {"valence": 0.74, "conduction": 6.86}}, "r²SCAN": {"β-Ga₂O₃": {"valence": 0.0, "conduction": 3.02}, "amorphous Al₂O₃": {"valence": 0.68, "conduction": 5.06}}, "G₀W₀ from HSE06, in the bulk crystal, on HSE06's scale, with no like correction to the defect's levels": {"known_error": "G₀W₀'s edges aren't shown to be better than the hybrids'. It has no vertex terms or vibrations, its gap of Si is 1.41 eV, or 26% over the 1.12 measured at room temperature, and a start from r²SCAN made seven crystals' gaps 6 to 15% narrower.", "β-Ga₂O₃": {"valence": -1.09, "conduction": 4.38}}}, "lowest held charges as the Fermi level rises through the gap of β-Ga₂O₃": {"HSE06": ["+1"], "HISS": ["+1"], "TASK": ["+1"], "r²SCAN": ["+1"]}, "charge_transition_levels": [{"charges": "+1/0", "eV": {"HSE06": 6.47, "HISS": 7.22, "TASK": 6.03, "r²SCAN": 5.39}, "against β-Ga₂O₃": {"over the conduction edge": ["HSE06", "HISS", "TASK", "r²SCAN"]}, "in_HSE06": {"both_charges_can_be_the_lowest": false, "mass_weighted_distortion_angstrom_root_u": 3.7, "note": "The two charges differ in their bonds, so the distortion and any relaxation energy include that rebonding, which may have a barrier.", "from the edges of β-Ga₂O₃, eV": {"over_valence": 6.47, "under_conduction": -2.28}, "from the edges of amorphous Al₂O₃, eV": {"over_valence": 5.76, "under_conduction": -0.32}, "at the fixed atoms of charge 0": {"vertical_level_eV": 0.84, "relaxation_energy_eV": 5.63}, "eV in a cell of twice the area": 6.45}}, {"charges": "+1/−1", "eV": {"HSE06": 4.94, "HISS": 5.69, "TASK": 4.32, "r²SCAN": 4.01}, "against β-Ga₂O₃": {"over the conduction edge": ["HSE06", "HISS", "TASK", "r²SCAN"]}, "in_HSE06": {"both_charges_can_be_the_lowest": true, "mass_weighted_distortion_angstrom_root_u": 7.0, "note": "The two charges differ in their bonds, so the distortion and any relaxation energy include that rebonding, which may have a barrier.", "from the edges of β-Ga₂O₃, eV": {"over_valence": 4.94, "under_conduction": -0.74}, "from the edges of amorphous Al₂O₃, eV": {"over_valence": 4.22, "under_conduction": 1.22}, "eV in a cell of twice the area": 4.92}}, {"charges": "0/−1", "eV": {"HSE06": 3.4, "HISS": 4.15, "TASK": 2.61, "r²SCAN": 2.64}, "against β-Ga₂O₃": {"in the gap": ["HSE06", "HISS", "TASK", "r²SCAN"]}, "in_HSE06": {"both_charges_can_be_the_lowest": false, "mass_weighted_distortion_angstrom_root_u": 5.2, "note": "The two charges differ in their bonds, so the distortion and any relaxation energy include that rebonding, which may have a barrier.", "from the edges of β-Ga₂O₃, eV": {"over_valence": 3.4, "under_conduction": 0.79}, "from the edges of amorphous Al₂O₃, eV": {"over_valence": 2.68, "under_conduction": 2.75}, "at the fixed atoms of charge −1": {"vertical_level_eV": 0.97, "relaxation_energy_eV": 2.43}, "eV in a cell of twice the area": 3.39}}], "U = E(q+1) + E(q−1) − 2E(q), in eV, by q": {"0": {"HSE06": -3.07, "HISS": -3.07, "TASK": -3.42, "r²SCAN": -2.75}}, "charge_states": [{"charge": "+1", "formation_energy_eV": {"HSE06": -4.02, "HISS": -4.74, "r²SCAN": -3.08}, "in_HSE06": {"net_spin_moment_mu_B": 0, "atoms": [{"atom": "H271", "bonds_angstrom": {"O248": 0.971}, "iao_charge": 0.41}, {"atom": "Al173", "bonds_angstrom": {"O228": 1.852, "O234": 1.854, "O212": 1.888, "O207": 1.925, "O237": 1.949}, "iao_charge": 1.31, "iao_charge_in_the_clean_stack": 1.3}, {"atom": "O248", "bonds_angstrom": {"H271": 0.971, "Al175": 1.862, "Al174": 1.96}, "bond_angles_degrees": [94.2, 96.3, 169.4], "iao_charge": -0.76, "iao_charge_in_the_clean_stack": -0.91}], "new_bonds_angstrom": {"O248–H271": 0.97}, "broken_bonds_angstrom": {"Al173–O248": 2.35}, "largest_move_of_a_host_atom_angstrom": {"within 5 Å": 0.35, "beyond": 0.08}, "included_correction_for_periodic_images_eV": 0.09, "near_atoms_angstrom": {"O259": [-1.92, 0.25, -0.16], "Al172": [1.15, 0.27, 1.77], "H271": [0.72, -1.87, -0.75], "O213": [1.73, -1.26, 1.06], "O258": [1.51, 1.76, 0.7], "O270": [0.76, 0.78, -2.17], "O208": [-0.54, 0.23, 2.35], "Al151": [-2.13, -0.33, 1.63], "O230": [-1.12, -1.54, -1.95], "Al164": [-2.54, -1.39, -0.85], "Al170": [0.24, 3.0, 0.26], "O248": [1.27, -2.48, -1.27], "Al162": [-0.74, -0.07, -3.07], "O257": [-2.34, -1.99, 0.83], "O245": [-1.34, 2.77, 0.93], "Al168": [-2.71, 1.83, 0.2], "Al166": [2.52, 0.65, -2.23], "Al174": [2.89, -2.16, -0.2], "O207": [0.07, -3.48, 1.12], "Al175": [-0.05, -2.95, -2.49], "O237": [2.49, -3.78, 0.71], "Al173": [0.96, -4.55, -0.21], "O212": [-0.45, -4.41, -1.46], "O228": [0.9, 4.53, 0.82], "O234": [2.55, 5.15, -1.24]}}, "change of HSE06's formation energy in a cell of twice the area, eV": 0.02, "higher_forms_without_the_electronic_search": {"HSE06": [{"eV_higher": 0.16, "net_spin_moment_mu_B": 0, "new_bonds_angstrom": {"O259–H271": 0.97}}], "r²SCAN": [{"eV_higher": 0.14, "net_spin_moment_mu_B": 0, "new_bonds_angstrom": {"O259–H271": 0.97}}, {"eV_higher": 0.32, "net_spin_moment_mu_B": 0, "new_bonds_angstrom": {"O248–H271": 0.98}, "broken_bonds_angstrom": {"Al173–O248": 2.68}}, {"eV_higher": 0.38, "net_spin_moment_mu_B": 0, "new_bonds_angstrom": {"O213–H271": 0.98}}, {"eV_higher": 0.71, "net_spin_moment_mu_B": 0, "new_bonds_angstrom": {"O270–H271": 0.97}, "broken_bonds_angstrom": {"Al162–O270": 2.29}}]}}, {"charge": "0", "formation_energy_eV": {"HSE06": 2.45, "HISS": 2.48, "r²SCAN": 2.3}, "in_HSE06": {"net_spin_moment_mu_B": 1, "atoms": [{"atom": "H271", "bonds_angstrom": {}, "iao_charge": 0.07}], "largest_move_of_a_host_atom_angstrom": {"within 5 Å": 0.06, "beyond": 0.03}, "hirshfeld_spins": {"H271": 0.52, "O259": 0.12, "Al172": 0.11}, "hyperfine_couplings_MHz": [{"atom": "H271", "isotope": "H-1", "isotropic": 1252.7, "principal_values": [1243.0, 1250.2, 1264.9]}, {"atom": "O259", "isotope": "O-17", "isotropic": -85.1, "principal_values": [-122.5, -66.6, -66.2]}, {"atom": "O213", "isotope": "O-17", "isotropic": -29.8, "principal_values": [-47.3, -21.1, -20.9]}, {"atom": "O258", "isotope": "O-17", "isotropic": -31.8, "principal_values": [-43.5, -25.9, -25.9]}], "localised_orbitals": [{"eV": 1.71, "spin": "up", "filling": 1.0, "share_on_the_near_atoms": 0.92, "largest_shares": {"H271": 0.45, "O259": 0.23, "O213": 0.1}}, {"eV": 5.56, "spin": "down", "filling": 0.0, "share_on_the_near_atoms": 0.57, "largest_shares": {"H271": 0.33, "O259": 0.06}}], "included_correction_for_periodic_images_eV": 0.0, "near_atoms_angstrom": {"H271": [0.0, 0.0, 0.0], "O259": [-1.9, 0.25, -0.17], "Al172": [1.14, 0.26, 1.7], "O208": [-0.54, 0.23, 2.38], "O270": [0.77, 0.79, -2.19], "O258": [1.56, 1.81, 0.7], "O213": [1.83, -1.28, 1.11], "Al151": [-2.11, -0.34, 1.64], "O230": [-1.08, -1.55, -1.98], "Al164": [-2.49, -1.42, -0.87], "Al170": [0.3, 3.04, 0.25], "O257": [-2.3, -1.99, 0.83], "Al162": [-0.72, -0.06, -3.08], "O245": [-1.29, 2.77, 0.92], "Al168": [-2.67, 1.84, 0.2], "O248": [1.44, -2.78, -1.25], "Al166": [2.53, 0.64, -2.24]}}, "change of HSE06's formation energy in a cell of twice the area, eV": 0.0, "higher_forms_without_the_electronic_search": {"r²SCAN": [{"eV_higher": 0.25, "net_spin_moment_mu_B": 1}]}}, {"charge": "−1", "formation_energy_eV": {"HSE06": 5.85, "HISS": 6.63, "r²SCAN": 4.94}, "in_HSE06": {"net_spin_moment_mu_B": 0, "atoms": [{"atom": "H271", "bonds_angstrom": {"Al170": 1.647, "Al163": 1.815}, "bond_angles_degrees": [103.3], "iao_charge": -0.28}], "new_bonds_angstrom": {"Al163–H271": 1.81, "Al170–H271": 1.65}, "largest_move_of_a_host_atom_angstrom": {"within 5 Å": 0.47, "beyond": 0.11}, "localised_orbitals": [{"eV": 1.76, "spin": "both", "filling": 1.0, "share_on_the_near_atoms": 0.92, "largest_shares": {"H271": 0.37, "O260": 0.13, "O202": 0.11, "O234": 0.09}}], "included_correction_for_periodic_images_eV": 0.1, "near_atoms_angstrom": {"O259": [-1.89, 0.25, -0.18], "Al172": [1.18, 0.22, 1.79], "O270": [0.79, 0.75, -2.13], "O258": [1.56, 1.68, 0.81], "O208": [-0.52, 0.18, 2.37], "O213": [1.79, -1.31, 1.11], "Al151": [-2.11, -0.33, 1.61], "O230": [-1.08, -1.56, -2.0], "Al164": [-2.49, -1.39, -0.88], "Al170": [0.31, 3.0, 0.11], "Al162": [-0.7, -0.04, -3.06], "O245": [-1.23, 2.73, 0.98], "O257": [-2.31, -1.99, 0.82], "Al168": [-2.62, 1.86, 0.18], "O248": [1.41, -2.82, -1.25], "H271": [1.44, 2.92, -1.09], "Al166": [2.54, 0.6, -2.25], "Al163": [0.46, 2.51, -2.56]}}, "change of HSE06's formation energy in a cell of twice the area, eV": -0.01, "higher_forms_without_the_electronic_search": {"HSE06": [{"eV_higher": 0.16, "net_spin_moment_mu_B": 0, "new_bonds_angstrom": {"Al166–H271": 1.7, "Al186–O205": 2.08, "Al195–H271": 1.74}}], "r²SCAN": [{"eV_higher": 0.15, "net_spin_moment_mu_B": 0, "new_bonds_angstrom": {"Al166–H271": 1.7, "Al186–O205": 2.09, "Al195–H271": 1.74}}, {"eV_higher": 0.27, "net_spin_moment_mu_B": 0, "new_bonds_angstrom": {"Al155–H271": 1.76, "Al162–H271": 1.66}}, {"eV_higher": 0.41, "net_spin_moment_mu_B": 0, "new_bonds_angstrom": {"Al170–H271": 1.8, "Al172–H271": 1.77}}, {"eV_higher": 0.54, "net_spin_moment_mu_B": 0, "new_bonds_angstrom": {"Al172–H271": 1.6}}, {"eV_higher": 0.91, "net_spin_moment_mu_B": 0, "new_bonds_angstrom": {"Al157–O207": 2.05, "Al164–H271": 1.69, "Al187–H271": 1.77}, "broken_bonds_angstrom": {"Al164–O222": 2.4}}]}}], "charges_tried_and_not_held": {"r²SCAN": {"−2": "an electron lay in the stack's own empty states, wholly or in part"}}, "agreement_of_the_functionals": {"formation_energies_of_one_sign": "3 of 3"}, "run_times": ["r²SCAN relaxation in our DFT code (270 atoms): 60 s on 16 vCPUs (AMD EPYC).", "search of the defect's forms with the learned potential PET-MAD, 2 runs (271 atoms): 387 to 523 s each on 16 vCPUs (AMD EPYC).", "r²SCAN single point with a search for lower states in our DFT code (270 atoms): 108 s on 16 vCPUs (AMD EPYC).", "r²SCAN rough single points on the proposed forms in our DFT code, 6 runs (271 atoms): 94 to 203 s each on 16 vCPUs (AMD EPYC, AMD EPYC 9755, Intel Xeon, Intel Xeon 6975P-C).", "r²SCAN relaxation in our DFT code, 32 runs (271 atoms): 10 to 31 s each on one H100.", "relaxations with a learned potential, and not DFT, 6 runs (271 atoms): 9 to 19 s each on one shared H100.", "r²SCAN single point with a search for lower states in our DFT code, 4 runs (271 atoms): 12 to 19 s each on one H100.", "HSE06 relaxation in our DFT code (270 atoms): 278 s on 16 vCPUs (AMD EPYC).", "HSE06 single point with a search for lower states in our DFT code (270 atoms): 558 s on 32 vCPUs (AMD EPYC).", "HSE06 relaxation in our DFT code, 9 runs (271 to 541 atoms): 17 to 53 s each on one H100.", "HSE06 single point with a search for lower states in our DFT code, 5 runs (271 atoms): 37 to 66 s each on one H100.", "HISS single point with a search for lower states in our DFT code, 3 runs (271 atoms): 51 to 69 s each on one H100.", "HISS single point with a search for lower states in our DFT code (270 atoms): 734 s on 32 vCPUs (AMD EPYC).", "TASK single point with a search for lower states in our DFT code, 3 runs (271 atoms): 15 to 17 s each on one H100.", "TASK single point with a search for lower states in our DFT code (270 atoms): 107 s on 16 vCPUs (AMD EPYC)."]}